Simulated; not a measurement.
{"film": "amorphous In–Ga–Zn oxide (In:Ga:Zn = 4:1:1)", "defect": "one H in an oxygen vacancy", "method": "Plane-wave PAW DFT in VASP 6.6.1, with the potentials In_d, Ga_d_GW, Zn, O and H, at 450 eV, in a periodic amorphous cell of about 72 metal atoms, made self-consistent at the one k-point (¼, ¼, ¼). Each run begins with a rough one in PBEsol, which in a charged cell gives a BRMIX warning, as it starts from neutral atoms. Every run is a single point at a structure that r²SCAN relaxed in our DFT code, in a cell that a learned potential had quenched. A defect's structure is a minimum from a search about one site. It needn't be the lowest there, nor its charge the stable one. The cell has one defect for about 100 O, and a uniform background cancels any charge. Its O are matched to the perfect film's by the least movement, which also names any vacant site, and a distance from the defect is from the nearest of that site and its H. r²SCAN and LAK are meta-GGAs, and HSE06 is a screened hybrid. A quadrupole coupling, as NMR sees it, is C_Q = eQV_zz/h, where V_zz is the largest principal value in size of the electric field gradient at the nucleus, with the atoms at rest and no spin. η is that tensor's asymmetry, from 0 to 1, and near 1 the sign of C_Q means little. Q is 2.85783 for ²H, −25.58 for ¹⁷O, 772 for ¹¹⁵In, 107 for ⁷¹Ga and 122 for ⁶⁷Zn, in mb (Pyykkö, Mol. Phys. 116, 1328, 2018), the last good to 8%. The cores are frozen, so their polarisation is left out. The atoms described are any H, any hydroxyl's O, the nearest metal to any H on metal and, where electrons are trapped, the nearby metal or pair of metals whose spheres gain most s electrons in r²SCAN. Beside an H, those must also match the metals that hold the electrons in our DFT code. If that leaves no O or no metal, the most changed one is added, which is that within 4 Å whose 1s level the defect moves most, up or down. In, Ga and Zn count as bonded to O within 2.65, 2.35 and 2.5 Å, and to H within 2.45, 2.2 and 2.25, and H to O within 1.3.", "film's_making": "The film is modelled by 7 cubic, periodic and stoichiometric cells of 174 atoms, with no surface and no hydrogen of their own. A learned potential cooled each from a melt, at 10 K/ps from 1,900 to 700 K, at no pressure. 1 more of this film's cells was dropped for beginning to crystallise. r²SCAN relaxed the cells to zero pressure, though a cube keeps a shear stress of about 1 GPa, and aged them: it put a vacancy (neutral, and +2) or a proton at each O, or a hydride beside each metal atom, relaxed, undid that and relaxed again, and kept any form that was over 0.04 eV lower with no O–O or metal–metal bond. A wider search can still find lower ones. A sputtered or ALD film isn't made so, and its structure may differ.", "known_errors": "Against PySCF's r²SCAN with all electrons in 11 small molecules, the gradients at In, Ga and Zn were on average 10 to 12% too small with the usual potentials, and 2 to 4% with semicore ones, which free the next s and p shells. With either they were about 4% too small at O, and 3% too large at H. In four cells of amorphous InGaZnO₄, semicore potentials raised In's by 10%, Ga's by 9% and Zn's by 4%. No value here is corrected for that. In five defects' cells with the usual potentials, a cutoff of 600 eV or four k-points moved an element's in r²SCAN by under 1% on average. No larger cell was tried, and no second code has repeated a film.", "lab_check": "Against seven measured couplings of Zn, Ga and O in crystalline oxides and hydroxides, r²SCAN's median miss was 20%, which misses our bar of 15%, LAK's 20% and HSE06's 18%. r²SCAN's were 20 to 26% too small at three Ga, 43% at the one Zn, and up to 17% too large at three O. With semicore potentials, which we tried afterwards, its median miss was 18%. We found none at In or H, or in a film.", "series": "Quadrupole couplings: single H atoms in oxygen vacancies in amorphous In–Ga–Zn oxide (In:Ga:Zn = 4:1:1)", "cell": {"name": "cell 6, site 173, from a later search", "atoms_with_no_defect": "In48 Ga12 Zn12 O102", "side_Å": 13.17, "film's_density_g/cm³": 6.37}, "charge": "−1", "hydrogen_is": "H on metal", "metals_about_the_vacant_site_in_the_perfect_film": "In2GaZn", "atoms_within_4_Å_of_the_defect_or_described_below,_by_their_numbers_in_this_cell,_xyz_in_Å": "the vacant site: -0.81 -1.21 -0.33; H 173: 0.00 0.00 0.00; Zn 70: 0.94 -0.83 1.11; In 29: -1.64 -2.53 0.39; Ga 51: -0.66 -1.87 -2.04; In 42: -0.96 1.10 -1.17; O 114: -0.14 -0.18 -2.55; O 152: 1.46 0.79 2.01; O 129: -0.60 2.64 0.16; O 166: -0.52 -1.53 2.40; Zn 62: 1.25 2.40 1.01; O 96: -3.06 0.66 -1.28; O 104: 1.80 -2.55 0.78; O 99: -2.46 0.87 1.79; O 100: -2.33 -1.88 -3.03; O 79: 0.80 -2.88 -2.60; O 128: -3.77 -1.64 1.01; Ga 56: -1.64 2.47 1.67; O 126: -0.65 -4.29 1.31; O 97: -2.64 -4.22 -0.58; O 130: 3.12 -0.84 -1.53; O 163: 2.70 2.32 -0.59; Zn 60: -1.73 -0.22 3.26; In 5: -4.20 0.49 0.62", "about_this_form": ["A wider search in r²SCAN has since found a lower form at this site and charge.", "Its H is bonded as at charge +1, and metals nearby trap the two further electrons. Except in Ga-rich films with no In, such forms nearly always lie over their site's form at +1 in HSE06, even with the Fermi level at the conduction edge."], "nuclei": [{"nucleus": "²H of atom 173", "is": "an H on metal", "neighbours_(and_how_many_O_each_metal_has)": "Zn at 1.68 Å (3 O), In at 1.87 Å (4 O); nearest O at 2.56 and 2.61 Å", "C_Q_MHz": {"r²SCAN": 0.084, "LAK": 0.086, "HSE06": 0.087}, "η": {"r²SCAN": 0.05, "LAK": 0.06, "HSE06": 0.04}}, {"nucleus": "¹⁷O of atom 100", "is": "the most changed O within 4 Å", "neighbours_(and_how_many_O_each_metal_has)": "Ga at 1.94 Å (3 O), In at 2.05 Å (4 O), In at 2.30 Å (6 O), In at 2.33 Å (6 O)", "from_the_defect_Å": 3.17, "in_the_perfect_film": "Ga at 1.89 Å (4 O), In at 2.06 Å (5 O), In at 2.37 Å (6 O), In at 2.40 Å (6 O)", "moved_from_there_Å": 0.18, "in_the_perfect_film_in_r²SCAN": {"C_Q_MHz": -5.51, "η": 0.58}, "C_Q_MHz": {"r²SCAN": -4.98, "LAK": -4.72, "HSE06": -5.17}, "η": {"r²SCAN": 0.39, "LAK": 0.36, "HSE06": 0.41}}, {"nucleus": "⁶⁷Zn of atom 70", "is": "the nearest metal to an H on metal", "neighbours": "O at 1.93, 1.95 and 2.07 Å; H at 1.68 Å; nearest metal Ga at 3.03 Å", "from_the_defect_Å": 1.68, "in_the_perfect_film": "O at 1.91, 1.94, 2.08 and 2.10 Å; nearest metal In at 3.11 Å", "moved_from_there_Å": 0.26, "in_the_perfect_film_in_r²SCAN": {"C_Q_MHz": 23.8, "η": 0.95}, "C_Q_MHz": {"r²SCAN": -22.3, "LAK": -22.5, "HSE06": -23.6}, "η": {"r²SCAN": 0.29, "LAK": 0.31, "HSE06": 0.31}}, {"nucleus": "¹¹⁵In of atom 29", "is": "a metal with a share of the trapped electrons", "neighbours": "O at 2.19, 2.22, 2.38 and 2.50 Å; nearest metal Ga at 2.70 Å", "from_the_defect_Å": 1.72, "in_the_perfect_film": "O at 2.10, 2.17, 2.22, 2.23, 2.26 and 2.44 Å; nearest metal Ga at 3.09 Å", "moved_from_there_Å": 0.6, "s_electrons_gained_in_r²SCAN": 0.19, "in_the_perfect_film_in_r²SCAN": {"C_Q_MHz": -121, "η": 0.49}, "C_Q_MHz": {"r²SCAN": -228, "LAK": -242, "HSE06": -243}, "η": {"r²SCAN": 0.53, "LAK": 0.47, "HSE06": 0.49}}, {"nucleus": "⁷¹Ga of atom 51", "is": "a metal with a share of the trapped electrons", "neighbours": "O at 1.85, 1.86 and 1.94 Å; nearest metal In at 2.70 Å", "from_the_defect_Å": 1.84, "in_the_perfect_film": "O at 1.82, 1.86, 1.89 and 1.89 Å; nearest metal In at 2.91 Å", "moved_from_there_Å": 0.22, "s_electrons_gained_in_r²SCAN": 0.08, "in_the_perfect_film_in_r²SCAN": {"C_Q_MHz": -11.8, "η": 0.81}, "C_Q_MHz": {"r²SCAN": 18.2, "LAK": 18.5, "HSE06": 18.7}, "η": {"r²SCAN": 0.39, "LAK": 0.5, "HSE06": 0.38}}], "other_atoms_within_4_Å": {"columns": "the atom (and its neighbours), its distance from the defect in Å, C_Q in MHz in the perfect film in r²SCAN, the same here in r²SCAN, LAK and HSE06, and η here in r²SCAN", "rows": ["In 42 (4 O and 1 H, was 5 O) 1.87 279 300 295 313 0.55", "O 114 (In2Ga) 2.54 5.56 6.03 5.59 6.28 0.20", "O 152 (InZn2) 2.61 5.21 4.45 4.07 4.66 0.47", "O 129 (InGaZn) 2.71 4.26 3.50 3.36 3.59 0.48", "O 166 (InGaZn2) 2.76 -3.22 3.22 3.07 3.32 0.89", "Zn 62 (4 O) 2.89 -18.7 -23.1 -23.5 -24.1 0.69", "O 96 (In3, was In4) 3.08 1.86 1.79 1.61 1.92 0.29", "O 104 (InZn2) 3.13 5.11 5.11 4.71 5.38 0.33", "O 99 (InGaZn) 3.16 5.77 5.69 5.31 5.91 0.17", "O 79 (InGa2) 3.24 5.87 5.59 5.22 5.75 0.49", "O 128 (In3Ga) 3.28 2.67 2.69 2.62 2.75 0.27", "Ga 56 (4 O) 3.40 21.9 19.1 19.1 19.9 0.67", "O 126 (In2GaZn) 3.49 -1.84 2.11 2.07 2.13 0.67", "O 97 (In3) 3.53 4.90 4.08 3.79 4.32 0.34", "O 130 (In2Ga) 3.57 4.84 4.73 4.43 4.91 0.64", "O 163 (InGaZn2) 3.61 -3.13 -3.06 -2.91 -3.22 0.70", "Zn 60 (4 O) 3.70 16.5 19.7 20.2 20.0 0.47", "In 5 (6 O) 3.91 73 -92 -90 -98 0.82"]}, "run_times": ["r²SCAN ground state, with core levels and field gradients, in VASP, 2 runs (174 atoms): 713 to 996 s each on 16 vCPUs (AMD EPYC).", "LAK ground state, with core levels and field gradients, in VASP (174 atoms): 674 s on 16 vCPUs (Intel Xeon).", "HSE06 ground state, with core levels and field gradients, in VASP (174 atoms): 3,105 s on 16 vCPUs (AMD EPYC)."]}